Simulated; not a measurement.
{"formula": "Yb4Al6PoO12", "space_group": "I-43m", "property": "Bader charges", "method": {"name": "r²SCAN, with Bader's analysis of the density", "program": "our DFT code", "known_error": "In our tests on over 100 crystals, our DFT code's and VASP's mean charges of an element differed by 0.01 e in the median, and by about 0.3 e at most, in perchlorates, where our DFT code's match a calculation with all the electrons."}, "notes": ["A Bader charge is not an oxidation state: in a salt it's usually smaller, and in an alloy it also counts how the atoms share the space.", "Our own script averages the atoms' charges, and gives any maximum of the density on a bond between two like atoms of a non-metal or metalloid to those atoms.", "The values leave out spin–orbit coupling.", "The remaining notes are on the crystal's structure and ground state.", "Nearly all the compounds of Po from which the hull is built are copies of like elements' compounds, so a missing competing phase is likelier than usual.", "r²SCAN binds trivalent Yb too weakly, by about 0.6 eV for each Yb atom beyond its usual error, and divalent YbCl₂ by 0.4, in our tests against measurement.", "r²SCAN puts ytterbium's filled 4f states too high, so the real gap may be much wider than r²SCAN's.", "The ground state's two gaps alone don't show whether spin–orbit coupling has inverted the bands.", "With spin–orbit coupling a gap in r²SCAN is usually too narrow, unless the bands are inverted, so it needn't be nearer the real one than the gap without."], "values": {"mean_charges_e": {"Yb": 1.61, "Al": 2.57, "Po": -1.42, "O": -1.7}, "mean_basin_volumes_Å3": {"Yb": 18.5, "Al": 3.5, "Po": 66.5, "O": 18.9}}, "structure": {"cell": {"a": 9.19}, "sites": [["Yb", "8c", 0.1984, 0.1984, 0.1984], ["Al", "12d", 0.25, 0.5, 0], ["Po", "2a", 0, 0, 0], ["O", "24g", 0.1499, 0.1499, 0.4377]], "relaxed_in": "r²SCAN", "starting_structure": "a guess, made by putting other elements into another crystal's structure, with its cell estimated from like compounds, by learned potentials and a fit to DFT's volumes"}, "ground_state": {"method": "r²SCAN", "program": "our DFT code", "energy_above_hull_meV_per_atom": 9, "magnetic_order": "none"}, "run_times": {"this_property": ["Our DFT code, r²SCAN single point with Bader charges (23 atoms, 5×5×5 k-mesh): 29 s on 4 vCPUs (Intel Xeon)."]}}